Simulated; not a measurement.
{"material": "amorphous B₃₃Si₂₇Ti₂₁Zr₁₉ oxide", "family": "silicate glasses and oxynitrides", "design": {"base": "B", "second": "Ti", "second_percent": 21, "third": "Si", "third_percent": 27, "fourth": "Zr", "fourth_percent": 19, "nitrogen": 0}, "nominal_atomic_percent": {"B": 11.64, "O": 64.73, "Si": 9.52, "Ti": 7.41, "Zr": 6.7}, "method": "One cell of this glass, which learned potentials quenched from the melt and DFT then relaxed. One cell's values scatter about the glass's. Springs kept the hot anions from pairing. So fast a quench leaves more disorder than a real glass has, and the composition may really crystallise or unmix. VASP then calculated the cells in r²SCAN+rVV10 at one k-point, without spin. A cell counts as relaxed if no force is over 0.15 eV/Å. A learned potential proposes how the ions follow a strain or a field, and directions in which it slides are pinned. That can leave one cell's modulus a fifth too high. The moduli are Voigt's averages, an upper bound. Neighbours are counted within 1.32 times the cation's usual distance to its three nearest anions, and their means are over the cations. The mean bond length averages each kind of bond's median. The formation energy is from the elements' crystals and molecules, whose runs had their own cutoff and k-meshes, with no correction. The electrons' responses are plain r²SCAN's. The spectrum is of independent electrons on a finer mesh, with the empty bands raised by HSE06's shift. Tauc's line is fitted where α is 30,000 to 200,000 per cm, and no gap is given where it ends well below the cells' lowest transitions. The index is at 633 nm, from ε∞ in a finite field, with that spectrum's dispersion.", "check_against_measurements": {"summary": "Against measurements on dense films and bulk glasses of oxides and oxynitrides, this method's mean error, and its root-mean-square error in a change, were: density 1% low and 5% (45 cases); Young's modulus 18% low and 21% (29 cases); index 1% high and 3% (34 cases); dielectric constant κ 3% low and 37% (76 cases); Tauc gap 13% low and 23% (31 cases, and 1 with no value). Over amorphous materials of all sorts, they were 1% high and 2% for 50 bond lengths, and 1% high and 13% for 53 coordination numbers. No formation energy or thermal conductivity was compared.", "properties": {"density": {"bar": "met", "least_change_taken_as_resolved": "12%"}, "Young's modulus": {"bar": "missed, with an error in a change of 21% (23% among films), against a bar of 11% and 64% for predicting no change", "least_change_taken_as_resolved": "26%"}, "refractive index": {"bar": "missed, with an error in a change of 4.1% among films, against a bar of 3.5% and 19% for predicting no change", "least_change_taken_as_resolved": "7%"}, "dielectric constant κ": {"bar": "missed, with an error in a change of 37% (45% among films), against a bar of 15% and 90% for predicting no change", "least_change_taken_as_resolved": "57%"}, "Tauc gap": {"bar": "missed, with an error in a change of 23%, against a bar of 9% and 39% for predicting no change", "least_change_taken_as_resolved": "26%"}, "mean bond length": {"bar": "missed, with an error in a change of 2.7% among films, against a bar of 2% and 22% for predicting no change", "least_change_taken_as_resolved": "4%"}, "mean coordination number": {"bar": "missed, with an error in a change of 13% (15% among films), against a bar of 10% and 69% for predicting no change", "least_change_taken_as_resolved": "17%"}}}, "atoms_in_the_cell": {"B": 12, "O": 66, "Si": 10, "Ti": 7, "Zr": 7}, "density_g_per_cm3": 3.142, "youngs_modulus_gpa": 73.525, "mean_coordination": 4.333, "mean_bond_length_angstrom": 1.771, "formation_energy_ev_per_atom": -3.009, "static_dielectric_constant": 8.689, "refractive_index": 1.795, "tauc_gap_ev": 4.815, "bulk_modulus_gpa": 49.613, "shear_modulus_gpa": 29.34, "electronic_dielectric_constant": 3.13, "hse06_gap_between_levels_at_gamma_ev": 4.076, "failures": [], "structure_from_the_learned_potential": {"cubic_cell_side_angstrom": 10.883, "positions_angstrom": {"B": [[10.814, 9.167, 8.813], [1.182, 6.727, 1.234], [10.622, 0.127, 7.11], [5.626, 2.634, 8.869], [8.86, 8.731, 1.109], [8.792, 10.101, 5.865], [6.1, 5.638, 0.104], [3.492, 7.356, 1.344], [10.185, 5.21, 6.392], [9.906, 2.947, 0.268], [1.246, 1.802, 8.295], [7.14, 9.471, 4.093]], "O": [[9.985, 8.142, 8.833], [4.836, 2.628, 5.168], [4.302, 4.634, 8.034], [4.295, 7.398, 7.408], [8.353, 9.439, 4.762], [6.37, 6.768, 5.837], [5.832, 10.714, 8.495], [5.543, 10.468, 0.217], [3.362, 7.99, 4.702], [1.66, 1.039, 9.317], [9.393, 7.558, 0.686], [2.525, 4.377, 10.311], [1.508, 3.109, 7.98], [5.954, 2.111, 2.815], [9.996, 2.633, 5.361], [0.852, 0.629, 3.198], [9.26, 9.51, 2.107], [10.433, 10.369, 8.277], [5.399, 4.741, 0.937], [0.247, 10.653, 0.36], [0.587, 5.714, 0.54], [4.018, 3.826, 2.952], [8.604, 1.541, 3.395], [1.235, 9.192, 9.391], [6.583, 3.457, 9.375], [0.667, 7.175, 2.383], [7.652, 0.648, 1.33], [8.627, 6.555, 3.302], [1.685, 6.433, 8.506], [7.336, 6.094, 0.346], [2.308, 7.342, 0.678], [10.397, 2.216, 1.249], [5.356, 9.467, 6.128], [2.253, 10.371, 4.976], [7.899, 0.429, 9.763], [5.838, 2.089, 7.571], [5.975, 5.556, 3.459], [0.513, 1.272, 7.19], [2.079, 8.8, 6.931], [7.984, 10.304, 6.933], [4.04, 8.936, 9.385], [8.562, 2.206, 7.962], [8.738, 3.694, 0.43], [5.342, 5.949, 9.888], [0.694, 8.028, 4.895], [6.633, 10.661, 3.64], [10.486, 3.107, 9.904], [6.512, 4.389, 6.339], [7.741, 5.677, 8.404], [0.493, 4.977, 5.628], [6.374, 8.39, 3.825], [6.746, 7.97, 8.529], [9.675, 5.591, 9.904], [3.471, 1.257, 3.385], [4.384, 8.356, 1.081], [10.181, 4.522, 7.571], [10.08, 10.623, 5.92], [10.445, 4.841, 2.814], [3.79, 6.355, 2.223], [7.8, 9.091, 0.218], [1.82, 2.211, 5.102], [8.067, 4.04, 4.118], [9.248, 5.957, 5.763], [2.88, 10.451, 0.219], [4.505, 2.437, 9.583], [7.356, 1.993, 5.554]], "Si": [[4.215, 9.571, 0.011], [7.14, 10.601, 0.09], [4.548, 2.437, 3.585], [2.097, 0.868, 4.172], [1.502, 10.609, 10.276], [2.052, 8.774, 5.282], [8.568, 2.627, 4.652], [6.095, 2.871, 6.137], [4.817, 5.133, 2.434], [7.134, 1.033, 2.809]], "Ti": [[0.68, 3.103, 6.141], [2.701, 7.868, 8.302], [4.189, 4.272, 9.79], [7.476, 5.748, 4.521], [5.141, 8.025, 5.154], [7.462, 0.783, 8.018], [5.462, 9.112, 7.964]], "Zr": [[5.842, 5.912, 7.686], [10.247, 0.423, 2.01], [8.58, 3.918, 9.063], [10.615, 6.432, 4.041], [9.417, 5.535, 1.32], [8.38, 7.228, 9.619], [0.791, 4.886, 9.442]]}}, "structure_relaxed_by_dft": {"cubic_cell_side_angstrom": 10.885, "positions_angstrom": {"B": [[10.829, 9.163, 8.806], [1.166, 6.716, 1.24], [10.65, 0.137, 7.077], [5.61, 2.607, 8.879], [8.853, 8.724, 1.124], [8.828, 10.123, 5.822], [6.089, 5.637, 0.118], [3.48, 7.375, 1.363], [10.16, 5.206, 6.428], [9.919, 2.939, 0.277], [1.243, 1.821, 8.301], [7.187, 9.475, 4.038]], "O": [[9.983, 8.15, 8.858], [4.851, 2.627, 5.164], [4.297, 4.612, 8.04], [4.282, 7.388, 7.471], [8.384, 9.453, 4.726], [6.364, 6.78, 5.84], [5.834, 10.722, 8.463], [5.553, 10.484, 0.195], [3.375, 7.987, 4.708], [1.647, 1.054, 9.325], [9.383, 7.548, 0.704], [2.52, 4.391, 10.324], [1.5, 3.134, 7.982], [5.957, 2.126, 2.801], [10.003, 2.656, 5.354], [0.878, 0.626, 3.186], [9.247, 9.518, 2.113], [10.47, 10.346, 8.222], [5.388, 4.751, 0.967], [0.227, 10.644, 0.349], [0.575, 5.694, 0.549], [3.999, 3.833, 2.976], [8.607, 1.554, 3.378], [1.25, 9.201, 9.395], [6.558, 3.422, 9.418], [0.63, 7.167, 2.387], [7.659, 0.669, 1.295], [8.635, 6.552, 3.307], [1.659, 6.444, 8.523], [7.331, 6.086, 0.351], [2.292, 7.345, 0.695], [10.42, 2.21, 1.258], [5.379, 9.426, 6.106], [2.264, 10.371, 4.993], [7.931, 0.383, 9.731], [5.84, 2.099, 7.569], [5.954, 5.571, 3.488], [0.513, 1.296, 7.188], [2.095, 8.803, 6.949], [8.01, 10.337, 6.882], [4.047, 8.954, 9.4], [8.54, 2.219, 7.964], [8.754, 3.696, 0.454], [5.332, 5.928, 9.893], [0.708, 8.022, 4.912], [6.657, 10.659, 3.59], [10.481, 3.098, 9.907], [6.519, 4.397, 6.344], [7.707, 5.67, 8.434], [0.488, 4.991, 5.674], [6.428, 8.379, 3.773], [6.748, 7.986, 8.52], [9.667, 5.596, 9.911], [3.495, 1.237, 3.387], [4.363, 8.388, 1.102], [10.149, 4.532, 7.608], [10.117, 10.646, 5.877], [10.463, 4.823, 2.849], [3.784, 6.374, 2.242], [7.792, 9.083, 0.224], [1.838, 2.208, 5.095], [8.067, 4.053, 4.099], [9.219, 5.939, 5.778], [2.878, 10.478, 0.23], [4.472, 2.405, 9.573], [7.371, 2.006, 5.545]], "Si": [[4.213, 9.596, 0.019], [7.154, 10.598, 0.069], [4.553, 2.439, 3.583], [2.116, 0.857, 4.17], [1.499, 10.624, 10.281], [2.07, 8.771, 5.3], [8.579, 2.64, 4.634], [6.108, 2.873, 6.138], [4.8, 5.142, 2.457], [7.14, 1.049, 2.777]], "Ti": [[0.699, 3.107, 6.123], [2.694, 7.872, 8.333], [4.177, 4.245, 9.796], [7.479, 5.751, 4.532], [5.182, 8.021, 5.08], [7.467, 0.771, 8.0], [5.456, 9.107, 7.955]], "Zr": [[5.822, 5.912, 7.692], [10.258, 0.419, 2.014], [8.557, 3.915, 9.085], [10.627, 6.413, 4.069], [9.416, 5.538, 1.356], [8.381, 7.23, 9.633], [0.775, 4.889, 9.45]]}}, "run_times": ["melt and quench on the learned potential PET-MAD-S 1.6 (with VASP's single points, to correct its pressure), 6 runs (102 atoms): 7,129 to 11,233 s each on 4 vCPUs (AMD EPYC).", "r²SCAN+rVV10 relaxation in VASP, 6 runs (102 atoms): 408 to 2,495 s each on 16 vCPUs (AMD EPYC).", "r²SCAN response to a field in VASP, 4 runs (102 atoms): 2,308 to 3,380 s each on 16 vCPUs (AMD EPYC).", "r²SCAN+rVV10 force constants in VASP, 4 runs (102 atoms): 789 to 1,081 s each on 16 vCPUs (AMD EPYC).", "r²SCAN+rVV10 elastic constants in VASP, 5 runs (102 atoms): 874 to 2,311 s each on 16 vCPUs (AMD EPYC).", "HSE06 levels in VASP, 4 runs (102 atoms): 138 to 273 s each on 16 vCPUs (AMD EPYC, Intel Xeon).", "r²SCAN optical spectrum in VASP, 4 runs (102 atoms): 538 to 968 s each on 16 vCPUs (AMD EPYC).", "r²SCAN+rVV10 elastic constants in VASP, with no result: 987 s on 16 vCPUs (AMD EPYC)."]}